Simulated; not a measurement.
{"formula": "BaRh2Al5", "space_group": "Immm", "property": "optical response and colour of a metal", "method": {"name": "r²SCAN", "program": "dft", "known_error": "In our tests on 21 metals, its reflectance near 633 nm missed the measured one by 4 percentage points in the median, but by 19 to 28 in copper, TiN and AuAl₂, and in an earlier test by 38 in VN."}, "notes": ["The spectrum is that of independent particles, without local fields or spin–orbit coupling. The free electrons' damping isn't calculated, but taken as 0.1 eV. The transitions between bands are smeared by 0.1 eV, and their lifetimes, which would smooth peaks and dips, are left out.", "A reflectance is a flat surface's at normal incidence, and the colour is that of its mirror reflection in daylight. They and ε are means over polarisations. The film is free-standing and has that mean ε, and the sunlight is AM1.5G. The sphere is far smaller than the wavelength, and a value for a range is a mean over photon energy.", "The lowest plasmon is taken as the first energy at which ε₁ rises through zero with an ε₂ under 2, or under 5 if that zero is sharp. The strongest peak of energy loss can lie far higher. Over 8 eV ε₁ often grazes zero, so the plasmon can be many eV wide, and another zero could have counted. Its energy hasn't been tested against measurement."], "values": {"unscreened_plasma_energy_of_free_electrons_eV": 4.61, "least_unscreened_plasma_energy_over_polarisations_eV": 3.8, "polarisation_of_plasmon_and_onset": "along a", "lowest_plasmon_eV": 12.82, "interband_onset_eV": null, "reflectance_percent": {"450 nm": 42, "550 nm": 53, "633 nm": 60, "650 nm": 62}, "permittivity_at_633_nm": {"ε1": -6.5, "ε2": 11}, "interband_ε2": {"0.5 eV": 63, "0.75 eV": 40, "1 eV": 31, "1.25 eV": 26, "1.5 eV": 18, "2 eV": 11, "3 eV": 7.8, "5 eV": 6.4}, "plasmonic_quality_−ε1/ε2_at_633_nm": 0.59, "colour_CIELAB": {"L*": 78, "a*": 2, "b*": 12, "C*": 12}, "sunlight_absorbed_by_an_opaque_piece_percent": 39, "daylight_through_a_10_nm_film_percent": 41, "width_of_hyperbolic_range_eV": 0.0, "absorption_of_a_small_sphere_in_water_um2_per_um3": {"400 to 700 nm": 27, "700 to 1350 nm": 5.6}, "mean_interband_ε2_from_800_to_2500_nm": 33}, "structure": {"cell": {"a": 4.174, "b": 7.263, "c": 10.504}, "sites": [["Ba", "2a", 0, 0, 0], ["Rh", "4j", 0.5, 0, 0.2764], ["Al", "2d", 0.5, 0, 0.5], ["Al", "8l", 0, 0.1879, 0.3282]], "relaxed_in": "r²SCAN", "starting_structure": "a calculated one from the Alexandria database"}, "ground_state": {"method": "r²SCAN", "program": "dft", "energy_above_hull_meV_per_atom": 43, "magnetic_order": "none"}, "notes_on_the_results": {"notes": ["The free electrons' plasma energy is 4.61 eV (5.8 along a, 3.8 along b and 3.9 along c). The plasmon is given for light polarised along a, where the crystal conducts best. That polarisation's ε₁ first rises through zero at 3.09 eV, but with an ε₂ of 6.7 that is too damped to count as a plasmon. The lowest zero that is sharp, or has little loss, is the plasmon at 12.82 eV.", "Up to 8 eV, the mean ε₂ of the transitions between bands has a local peak of 9.4 at 3.6 eV. For light polarised along a, the ε₂ of the transitions between bands is already over 1 at 0.3 eV, the lowest energy that is looked at, so no onset is given. A clear window, in which it stays under 1 just above the plasmon, is looked for only where the plasmon lies under 5 eV.", "At 633 nm, by axis, ε is −9.0 + 7.6i along a, −6.9 + 13i along b and −3.6 + 12i along c. Depending on the polarisation, it reflects 69% along a, 60% along b and 53% along c, a contrast of 16 points.", "The absorption of a small sphere of it in water has no strong, clear peak between 0.5 and 5 eV, but rises to 72 μm² per μm³ by 5 eV. The sphere's plasmon needs ε₁ near −3.5 and a small ε₂.", "From 2.30 eV to 2.93 eV, ε₁ is negative for one polarisation and positive for another, and that is the widest of several such stretches. But to count as hyperbolic it has to be larger in size than ε₂ in both, and no such range is 0.05 eV wide. Within that stretch it comes nearest at 2.64 eV, where ε is −0.74 + 6.7i along a, −3.7 + 7.7i along b and 2.5 + 10i along c."]}, "run_times": {"this_property": ["r²SCAN single point with independent-particle optics (8 atoms, 384 k-points, 96-point k-mesh for the optics, 94 bands, k·p interpolation between the k-points): 50 s on 4 vCPUs (AMD EPYC)."]}}